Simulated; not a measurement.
{"formula": "TmMn6Ga2Sn4", "space_group": "P6/mmm", "property": "electric field gradients and quadrupole couplings", "method": {"name": "r²SCAN", "program": "our DFT code", "known_error": "In our tests on 74 crystals, none a known magnet or with a U, 83 quadrupole couplings lay typically 10% from the measured ones, but small ones can be far off, and in four salts with nearly degenerate d orbitals Fe's Mössbauer splittings were mostly 1.6 to 3 times too large."}, "notes": ["The gradients are for atoms at rest. Vzz is the tensor's principal value of largest size. A coupling is the size of eQVzz/h, for the isotope's tabulated quadrupole moment Q (Stone, IAEA, INDC(NDS)-0833, 2021). A site's number counts its element's sites in the structure's order.", "Spin–orbit coupling is left out, which can move the gradients at and beside Sn. In our tests it moved some heavy elements' by next to nothing, and Bi's in Bi₂Se₃ by over half.", "In our tests on five metals of lanthanides with 4f in the core, each relaxed in both codes, our DFT code's and VASP's gradients at atoms other than the lanthanide and Pt differed by up to a quarter, and small ones and their asymmetries by more.", "Any hyperfine field from the 4f moments of Tm is left out.", "The remaining notes are on the crystal's structure and ground state.", "Tm is calculated as trivalent, with its 4f electrons held in the core, so their moment and levels are left out. Its PAW file is pslibrary's, regenerated with an added f projector that was set by agreement with VASP.", "r²SCAN puts grey tin, the reference for Sn, about 0.1 eV per atom too far below white tin, the metal (against the real difference in Mehl et al., arXiv:2010.07168). So a metal's formation energy can be about 0.1 eV too high for each Sn atom, as our fit to measured intermetallics also finds, with a wide scatter. That changes its energy above the hull only where elemental Sn is a competing phase.", "r²SCAN can give a metal moments that are too large, or that the real one lacks, and can choose the wrong order.", "r²SCAN's large moments on Mn made several metals' volumes over 5% too large in our tests."], "caution": "Some of these results are doubtful; see the notes after them.", "structure": {"cell": {"a": 5.526, "c": 8.846}, "sites": [["Tm", "1a", 0, 0, 0], ["Mn", "6i", 0.5, 0, 0.2324], ["Ga", "2c", "1/3", "2/3", 0], ["Sn", "2d", "1/3", "2/3", 0.5], ["Sn", "2e", 0, 0, 0.3356]], "relaxed_in": "r²SCAN", "starting_structure": "a calculated one from the Materials Project"}, "values": {"sites": {"Tm": {"Vzz_1e21_V_per_m2": null}, "Mn": {"Vzz_1e21_V_per_m2": -4.31, "asymmetry": 0.45, "isotope": "55Mn", "quadrupole_coupling_size_MHz": 34.4, "highest_NQR_line_MHz": 9.95}, "Ga": {"Vzz_1e21_V_per_m2": -8.53, "asymmetry": 0.39, "Vzz_axis": "along c", "isotope": "69Ga", "quadrupole_coupling_size_MHz": 35.3, "highest_NQR_line_MHz": 18.1}, "Sn1": {"Vzz_1e21_V_per_m2": -19.3, "asymmetry": 0.17}, "Sn2": {"Vzz_1e21_V_per_m2": 4.06, "asymmetry": 0.9}}}, "ground_state": {"method": "r²SCAN", "program": "our DFT code", "energy_above_hull_meV_per_atom": 7, "magnetic_order_without_4f_moments": "antiferromagnetic"}, "notes_on_the_results": {"notes": ["In 10²¹ V/m², Vzz comes out as +1.16 (asymmetry 0.10) at Tm. That isn't given as a value, since the 4f electrons are frozen as a round shell, which leaves out their own gradient.", "By Löwdin's projections, Ga's p orbital along the axis of Vzz holds 1.05 electrons, and the two across it 0.84 each on average. These counts move charge from anions to cations, so they compare only between sites with like neighbours, and to about 0.03 electron. In our tests such counts followed large changes of a gradient, but not always those of about 10%.", "At Mn, Sn1 and Sn2, a coarser mesh of k-points may change the gradient by up to a quarter, or by 0.04 × 10²¹ V/m² where it is small.", "The gradients are those of the magnetic state, whose order, uneven filling of the orbitals or slight distortion can give a site a gradient or an asymmetry that the structure's symmetry forbids. Where it makes a site's atoms differ, the largest is given. Vzz runs from −8.53 to −7.13 at Ga, from −4.31 to −3.74 at Mn and from −19.3 to −18.6 at Sn1. An NQR line leaves out the hyperfine field of that order, which would split it.", "Where the asymmetry is near 1, Vzz's sign and axis say little.", "The remaining notes are on the crystal's structure and ground state.", "In its magnetic order, a distortion strains the crystal by up to 0.9% and shifts atoms by up to 0.05 Å, which is averaged out in the structure that is given."]}, "run_times": {"this_property": ["Our DFT code, r²SCAN single point with electric field gradients, 2 runs (26 atoms, spin-polarised): 2.8 min (128 k-points) and 4.4 min (224 k-points) on 16 vCPUs (AMD EPYC).", "Our DFT code, r²SCAN single point (26 atoms, 300 k-points, spin-polarised): 6.8 min on 16 vCPUs (AMD EPYC).", "Together these used 3.7 vCPU-hours."]}}